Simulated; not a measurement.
{"formula": "MgSn2O5", "space_group": "Cmcm", "property": "self-trapping of a carrier as a small polaron", "of": {"carrier": "electron"}, "method": {"name": "r²SCAN supercell at one k-point, searched from several distortions in PBEsol, with the carrier's self-interaction avoided by taking its energy from an orbital of the distorted, neutral cell and its forces from a run with a twentieth of it", "program": "VASP 6.6.1, with our DFT code for the permittivities", "known_error": "In 34 cases in oxides and halides, of which only three were free holes, it agreed with measurement on whether a carrier traps itself."}, "notes": ["A starting distortion around a single atom was calculated for Sn, and for no other element.", "Only a few of the crystal's bonds and sites were distorted, so a trap elsewhere isn't ruled out.", "The values leave out spin–orbit coupling.", "The remaining notes are on the crystal's structure and ground state.", "The gap in r²SCAN is typically 20 to 30% too narrow, by our tests."], "structure": {"cell": {"a": 3.941, "b": 10.319, "c": 10.214}, "sites": [["Mg", "4c", 0, 0.1877, 0.25], ["Sn", "8f", 0, 0.1356, 0.5666], ["O", "4c", 0, 0.7745, 0.25], ["O", "8f", 0, 0.0516, 0.1151], ["O", "8f", 0, 0.3059, 0.0642]], "relaxed_in": "r²SCAN", "starting_structure": "a calculated one from the Materials Project"}, "values": {"trapping_energy_eV": 0.0}, "ground_state": {"method": "r²SCAN", "program": "our DFT code", "energy_above_hull_meV_per_atom": 57, "magnetic_order": "none"}, "notes_on_the_results": {"notes": ["The supercell has 80 atoms, and its images lie 10.2 Å apart. In that cell, at one mean-value k-point, away from Γ, VASP relaxed two starting distortions with PBEsol, in which none bound the electron, and then the likeliest of them with r²SCAN. In r²SCAN, at that k-point, the undistorted cell's lowest empty orbital is 49% on O and 48% on Sn, counting only what lies within spheres about the atoms, which would miss much of it if it is s-like.", "No self-trapped electron was found. From the likeliest starting structure it spread too far to count as localised in both functionals, even when the forces that it exerts on the atoms were artificially increased. So the trapping energy is given as 0. A large polaron, wider than the cell, isn't ruled out."]}, "run_times": {"this_property": ["Our DFT code, r²SCAN single point (16 atoms, 48 k-points): 13 s on 4 vCPUs (Intel Xeon Platinum 8488C).", "Our DFT code, r²SCAN DFPT Γ-point phonons, permittivity and Born charges with their ground state (16 atoms, 80 k-points, further k-points of its own for the field's response): 88 s on 4 vCPUs (Intel Xeon 6975P-C).", "pydefect, finite-size charge corrections, 2 runs: 2 to 3 s each on 4 vCPUs (AMD EPYC)."]}}